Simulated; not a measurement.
{"formula": "MgZn4Se5", "space_group": "P3m1", "property": "point defect", "of": {"defect": "Se vacancy", "site": ["Se", "1a", 0, 0, 0.1271]}, "method": {"name": "DD-RSH-CAM supercell at one k-point, with the atoms held where r²SCAN left them after a search in PBEsol, and corrected for its size", "program": "VASP 6.6.1, with our DFT code for the band gap and the permittivities, and pydefect 0.10.1 for the correction", "known_error": "Seven anion vacancies' levels were 0.2 eV from measured ones on average."}, "notes": ["Only the nearest neighbours are listed, so longer bonds may be left out.", "The remaining notes are on the crystal's structure and ground state.", "The gap in r²SCAN is typically 20 to 30% too narrow, by our tests."], "caution": "Some of these results are doubtful; see the notes after them.", "structure": {"cell": {"a": 4.038, "c": 33.209}, "sites": [["Mg", "1a", 0, 0, 0], ["Mg", "1a", 0, 0, 0.2048], ["Zn", "1a", 0, 0, 0.4056], ["Zn", "1a", 0, 0, 0.6024], ["Zn", "1a", 0, 0, 0.7991], ["Zn", "1b", "1/3", "2/3", 0.1023], ["Zn", "1b", "1/3", "2/3", 0.3072], ["Zn", "1b", "1/3", "2/3", 0.504], ["Zn", "1b", "1/3", "2/3", 0.7008], ["Zn", "1b", "1/3", "2/3", 0.8974], ["Se", "1a", 0, 0, 0.1271], ["Se", "1a", 0, 0, 0.3315], ["Se", "1a", 0, 0, 0.5283], ["Se", "1a", 0, 0, 0.7251], ["Se", "1a", 0, 0, 0.9222], ["Se", "1b", "1/3", "2/3", 0.0285], ["Se", "1b", "1/3", "2/3", 0.2334], ["Se", "1b", "1/3", "2/3", 0.4299], ["Se", "1b", "1/3", "2/3", 0.6267], ["Se", "1b", "1/3", "2/3", 0.8234]], "relaxed_in": "r²SCAN", "starting_structure": "a calculated one from the Alexandria database"}, "values": {"host_band_gap_eV": 3.24, "stable_charges": null, "transition_levels": [{"charges": "+2/0", "above_valence_band_eV": null, "below_conduction_band_eV": null}]}, "ground_state": {"method": "r²SCAN", "program": "our DFT code", "energy_above_hull_meV_per_atom": 14, "magnetic_order": "none"}, "notes_on_the_results": {"notes": ["Charges from +2 to 0 were calculated, in a supercell of 180 atoms whose images lie 12.1 Å apart. There, at one mean-value k-point, away from Γ, VASP relaxed ten defect structures with PBEsol, and then, with r²SCAN, the best at each charge that the defect held. A relaxation stops, often at its first step in the second functional, once it is predicted to gain under 4 meV more in the first or 8 meV in the second, and that gain is counted. One that runs out of steps may have up to 50 meV left. The size correction (after Kumagai and Oba) uses a static permittivity taken as 8.8 to 8.9 by axis. In our DFT code's perturbation theory with r²SCAN a polar vibration is too near zero in frequency to fix the permittivity, and that vibration is taken as real and very soft. Of three sites it is on the one that is lowest at a charge of +2, by 0.05 and 0.13 eV in PBEsol. Its other charges were started only there, and on another site its levels may differ. Of the ten sites that Se has, only three were calculated.", "VASP then ran DD-RSH-CAM on two of the defect's structures and on the perfect cell, with the atoms held. Those are the states that were stable in r²SCAN or might become so, and the hybrid hasn't tested any other charge. The valence-band top is the perfect cell's highest level, moved by r²SCAN's step from its k-point to the true top, and the gap of 3.2 eV is DD-RSH-CAM's by our DFT code. DD-RSH-CAM's share of exact exchange falls from 100% at short range to 17% at long range, which is the inverse of the crystal's electronic permittivity, and is half way between at 0.4 Å.", "As the Fermi level rises through the gap, the defect's charge seems to go from +2 to 0. (+2/0) isn't settled: at a charge of +1, the search for a trapped electron found only one that has at most a quarter of its orbital on any one atom, and whose depth this method can't give. Such a carrier can still be a small polaron that one atom shares with its neighbours. By r²SCAN or r²SCAN+rVV10, with the self-interaction taken out, most that we examined had over two thirds of their orbital on seven atoms. Whatever that state's energy, the charges +2 and 0 cross 1.95 eV above the valence-band top and 1.28 eV below the conduction-band bottom. The charge of 0 may not be stable at all, since the state at a charge of +1 may lie lower. No negative state was found to be stable in the gap.", "Counting from the valence-band top, the study from r²SCAN's energies, in HSE06's gap of 2.5 eV, has (+2/0) unsettled at 1.51 eV. Not all of that study's levels are settled.", "At a charge of +2, one Mg atom nearby moves 1.4 Å away from the site, and then has 4 Se at 2.44 to 2.72 Å. At a charge of 0, its 3 nearest Zn (at first 2.47 Å away) move by up to 0.6 Å outwards and 0.6 Å inwards, and its nearest Mg (at first 2.58 Å away) moves about 0.4 Å inwards.", "No run was made at a negative charge, since the search stops where PBEsol shows no level of the defect's own for more electrons, so such a state isn't ruled out."]}, "run_times": {"this_property": ["Our DFT code, r²SCAN DFPT permittivity and Born charges with their ground state (20 atoms, 49 k-points, further k-points of its own for the field's response): 2.5 min on 16 vCPUs (AMD EPYC).", "Our DFT code, RPA@r²SCAN dielectric matrix at one q-point with its ground state (20 atoms, 4 k-points, 1,956 empty bands, 150 eV screening cutoff): 92 s on 16 vCPUs (AMD EPYC).", "Our DFT code, DD-RSH-CAM single point (20 atoms, 36 k-points): 2.6 min on 16 vCPUs (AMD EPYC).", "Our DFT code, r²SCAN single point (20 atoms, 36 k-points): 57 s on 4 vCPUs (AMD EPYC 7R43).", "Our DFT code, HSE06 single point (20 atoms, 36 k-points): 2.8 min on 16 vCPUs (AMD EPYC).", "Our DFT code, r²SCAN single point with band energies (20 atoms, 49 k-points, bands at 4 k-points): 25 s on 4 vCPUs (AMD EPYC).", "Our DFT code, r²SCAN DFPT Γ-point phonons, permittivity and Born charges with their ground state (20 atoms, 49 k-points, further k-points of its own for the field's response): 3.8 min on 16 vCPUs (AMD EPYC).", "pydefect, finite-size charge corrections, 15 runs: 2 to 10 s each on 4 vCPUs, summing to 60 s.", "Its runs, timed or not, include those on the perfect crystal, and the semilocal search for the defect's structures."]}}